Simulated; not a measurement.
{"formula": "YRu2GaC", "space_group": "Cmcm", "property": "magnetic ground state among collinear orders", "method": {"name": "r²SCAN", "program": "dft", "known_error": "On metals with no moment on V to Ni or in an f shell in our tests, it told rightly whether a magnet has a net moment or is an antiferromagnet in 4 of 7, gave moments to 7 of 18 that have no magnetic order, and made weak magnets' moments several times too large. Its competing phases and elements may have used any of our builds. Put on one zero, their energies agreed within 0.13 meV per atom in nine of ten, but about one magnetic run in fifty ended in another state."}, "notes": ["The moments are spins alone, and a site's is that within a sphere whose radius is about 0.4 of its atom's shortest bond."], "caution": "Some of these results are doubtful; see the notes after them.", "values": {"magnetic_order": "ferromagnetic", "kind_of_order_is_decided_in_this_method": false, "net_moment_μB_per_formula_unit": 0.36, "magnetisation_T": 0.054, "site_moments_μB": {"Ru": 0.1}, "spin_polarisation_at_fermi_level_percent": -5, "list_of_orders": [{"order": "parallel spins", "energy_meV_per_magnetic_atom": 0}, {"order": "no moments", "energy_meV_per_magnetic_atom": 1.2}]}, "structure": {"cell": {"a": 3.898, "b": 11.02, "c": 7.282}, "sites": [["Y", "4c", 0, 0.4541, 0.25], ["Ru", "8f", 0, 0.163, 0.0565], ["Ga", "4c", 0, 0.7306, 0.25], ["C", "4a", 0, 0, 0]], "relaxed_in": "r²SCAN", "starting_structure": "a calculated one, made by putting other elements into a structure from the Materials Project or the Crystallography Open Database and relaxing it with the learned potential PET-OMat"}, "ground_state": {"method": "r²SCAN", "program": "dft", "energy_above_hull_meV_per_atom": 0}, "notes_on_the_results": {"notes": ["By their coarse meshes of k-points, the list's energies can be several meV off.", "The polarisation is averaged over about 0.1 eV, and is negative since it favours the minority spin.", "The magnetic order is undecided, since the lowest states are too close to rank with confidence. One of them has no moments, and the values are for another. DFT often gives a metal weak moments that the real one lacks, so this one's may not be real.", "No state is clearly lower than this one, of those found from eight collinear starts. The list's distances and energies, per Ru, are from rougher runs with fewer k-points, on the structure relaxed from parallel spins. With the full k-points, and relaxed only where that promised a gain, the best other state lies 1.2 meV per Ru higher. One rougher run, whose opposed spins are slight within the atomic spheres, ended level with parallel spins, and isn't counted among the other states."]}}